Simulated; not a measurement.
{"formula": "ScSi", "space_group": "Cmcm", "property": "relaxed structure and ground state", "method": {"name": "r²SCAN+D3", "program": "dft", "in_general": "The crystal is relaxed with density functional theory in a plane-wave PAW code, using r²SCAN+D3, with spin. That is r²SCAN, a meta-GGA functional, with the D3(BJ) correction for dispersion forces. DFT starts from a learned potential's guess (PET-MAD or PET-OMat) where that lies near the starting structure, and from the starting structure too where the guess goes far. A few collinear magnetic orders are tried wherever a moment survives, and the relaxation keeps the starting symmetry unless such an order lowers it. All this is at 0 K, for perfectly ordered crystals, without zero-point energy, spin–orbit coupling or a Hubbard U. D3 adds an attraction between pairs of atoms, whose strength goes by their elements and their numbers of neighbours. It is used with Becke–Johnson damping and without its three-body term. D4 has one, but its pair terms differ too, since they depend on charges and have other fitted numbers. In the binding between layers, chains or molecules, that difference outweighed the triples in about half of 38 crystals that we compared. For some elements the pairs' strength can change abruptly with the number of neighbours, which put steps of up to 75 meV per atom in the energies of their measured crystals as we scaled the cells. Such steps turned up with Cr, Mn, Fe, Co, Ni, Ge, Mo, Tc, Ru, Pd, In, Sn, W, Re, Tl and Pb, though seldom with some of them."}, "structure": {"cell": {"a": 3.967, "b": 9.837, "c": 3.644}, "sites": [["Sc", "4c", 0, 0.1391, 0.25], ["Si", "4c", 0, 0.4192, 0.25]], "relaxed_in": "r²SCAN+D3", "starting_structure": "a calculated one from the Materials Project", "before_relaxation": {"space_group": "Cmcm", "cell": {"a": 3.994, "b": 9.907, "c": 3.667}, "sites": [["Sc", "4c", 0, 0.1392, 0.25], ["Si", "4c", 0, 0.4194, 0.25]]}}, "values": {"volume_Å3_per_atom": 17.77, "density_g_per_cm3": 3.41, "formation_energy_eV_per_atom": -0.91, "band_gap_eV": 0.0, "magnetic_order": "none"}, "notes_on_the_results": {"notes": ["Relaxed ScSi: space group Cmcm, 4 atoms in the primitive cell, 17.77 Å³ per atom, 3.41 g/cm³", "Neighbours: Sc has 7 Si (5 at 2.75 and 2 at 2.94 Å) and 8 Sc (2 at 3.29, 4 at 3.47 and 2 at 3.64 Å). Si has 2 Si at 2.42 Å (98° apart) and 7 Sc (5 at 2.75 and 2 at 2.94 Å).", "Formation energy: −0.910 eV per atom, from hcp Sc (space group P6_3/mmc, ferromagnetic in r²SCAN+D3, unlike the real metal; the moments lower it by about 40 meV per atom) and Si (space group Fd-3m).", "Magnetism: no moments. No lower state came from starting with parallel spins.", "Band gap (r²SCAN+D3): none, so it is a metal. The density of states at the Fermi level, averaged over about 0.1 eV, is 0.48 per eV per atom."]}, "run_times": {"this_calculation": ["r²SCAN+D3 single point, 4 runs (4 atoms): from 5 s (144 k-points, spin-polarised) to 7 s (448 k-points, spin-polarised, light settings) on 4 vCPUs, summing to 23 s.", "r²SCAN+D3 relaxation (4 atoms, 480 k-points, 6 steps): 10 s on 4 vCPUs (Intel Xeon).", "r²SCAN+D3 relaxation (4 atoms, 2,940 k-points, 5 steps): 21 s on 16 vCPUs (AMD EPYC).", "r²SCAN+D3 single point with band energies (4 atoms, 720 k-points, bands at 491 k-points): 9 s on 4 vCPUs (Intel Xeon).", "s-dftd3, D3 dispersion energies at several volumes (4 atoms): 1 s on 4 vCPUs (Intel Xeon).", "Together these used 8.5 vCPU-minutes."]}}